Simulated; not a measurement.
{"material": "Hf0.5Zr0.5O2 with Ba on 3.12% of the cation sites and compensating vacancies on 1.56% of the O sites, as a (111) film at -1% biaxial strain", "wanted": "its permittivity, stiffness and piezoelectric constants", "series": ["Hf0.5Zr0.5O2 with 1 X on cation sites and 1 anion vacancy, in a cell of 32 formula units, as a (111) film at -1% strain: the element X changes", "Hf0.5Zr0.5O2 with 1 Ba on cation sites and 1 anion vacancy, in a cell of 32 formula units, as a (111) film: the strain changes", "Fluorite oxides with 1 Ba on cation sites and 1 anion vacancy, in a cell of 32 formula units, as a (111) film at -1% strain: the host changes"], "method": "Plane-wave PAW DFT in our DFT code, at 0 K, in a neutral periodic cell of 32 formula units, Zr16Hf15BaO63, with a smooth cutoff centred at 570 eV (510 in HSE06). Structures were searched with the learned potential PET-MAD, and relaxed on the forces of r²SCAN+rVV10. The cations are in one fixed quasi-random arrangement. Vacancies and guest anions are on the lowest sites that a search of each stress-free phase found. The search for the tetragonal phase leans against forms in which Hf and Zr lose their eighth bond, so such a form can lie lower. The film is a bulk cell with no surfaces, whose plane is held at this strain from the same composition's stress-free polar phase (positive is tensile). It can stretch and shear out of that plane. The other phases are clamped to that plane, each in the lowest of the orientations that fit it best. One that wasn't found may last in an orientation that fits less well. Values in r²SCAN, PBEsol and LDA are each relaxed again in that functional, on its own lattice. Gaps are between the last filled and the first empty level on four k-points that include Γ, after a search for lower electronic states, and HSE06's are on the r²SCAN+rVV10 structures. Optical permittivities and Born charges are by perturbation theory, on k-points that our DFT code refines. The ions' harmonic response, the stiffness and the Berry phases are by finite differences on the k-point (¼, ¼, ¼).", "definitions": "Permittivities are relative and at fixed strain, stiffnesses are at fixed field, and piezoelectric constants are the proper ones. All are those of one domain, with no part from moving walls, hopping defects or a change of phase. Axes 1, 2 and 3 are x, y and z, which lie along or near each cell's a, b and c. In the polar phase a is the long axis, and c points along the polarisation as counted from the fluorite structure. The tetragonal phase has a cell like the fluorite's, and its fourfold axis is that of its largest shift, which is usually a. d33f is along the normal of the film, with the plane across it clamped. A mean is a third of the trace. Stiffnesses are the slopes of the stress in the strained state, and C13 is that of σ3. The effective polar frequency is that at which one vibration with all the Born charges' strength would give the ions' part of the permittivity. The shifts are means along axis 3, for a field or a strain along it, and linearity is tested only there. Coordinations are Hoppe's effective ones.", "known_errors": ["Mean errors of r²SCAN+rVV10 against measurements at room temperature, with marks that were set beforehand: monoclinic and polar fluorites' static permittivity, 17% on 4 values (mark 25%); bulk yttria-stabilised zirconia's static permittivity, 21% on 4 values (mark 20%) and 44% on 1 change with doping, which misses; doped tetragonal and cubic films' static permittivity, 41% on 6 values (mark 25%), which misses; yttria-stabilised zirconia's optical permittivity, 9% on 1 value (mark 10%).", "For HfO2 and its alloys alone, the sizes were off by these amounts: static permittivity −31 to +145% (8 values).", "For ZrO2 and its alloys alone, the sizes were off by these amounts: static permittivity −11 to +27% (6 values); optical permittivity +9% (1 value).", "Laboratories differ by up to about half on these permittivities. Stiffnesses, piezoelectric constants, strained films and uncompensated vacancies weren't checked against measurements.", "Against denser k-meshes, in one or two doped cells, the semilocal permittivities, stiffnesses and e33 moved by 0.2% at most, and the shears' e by under 2%, but the one k-point splits tetragonal HfO2's two equal principal values by up to 6%.", "In 16 polar cells VASP, along our DFT code's patterns of shifts, differed on average by 2.9% in the ions' part of ε33, 3.7% in e33 and 0.6% in C33.", "In 3 doped hafnias, the standard deviation between two or three quasi-random arrangements was 0 to 2% in the monoclinic phase's mean static permittivity, 1 to 5% in the polar one's, 18 to 39% in the tetragonal one's and 7 to 43% in e33.", "In 5 doped zirconias, the standard deviation between two or three quasi-random arrangements was 0 to 1% in the monoclinic phase's mean static permittivity, 1 to 10% in the polar one's, 2 to 7% in the tetragonal one's and 3 to 32% in e33."], "doubts": ["Some of these results are doubtful; see the notes after them."], "phases": {"polar orthorhombic (Pca2₁)": {"mean_static_permittivity": {"r²SCAN+rVV10": 22.6, "r²SCAN": 23.3, "PBEsol": 23.9, "LDA": 22.6}, "static_permittivity_normal_to_the_film": {"r²SCAN+rVV10": 23.3, "r²SCAN": 24.2, "PBEsol": 24.8, "LDA": 23.2}, "static_permittivity_11_22_33": {"r²SCAN+rVV10": [19.9, 23.4, 24.4], "r²SCAN": [20.5, 24.4, 25.0], "PBEsol": [21.2, 25.3, 25.3], "LDA": [19.9, 23.7, 24.1]}, "mean_optical_permittivity": {"r²SCAN+rVV10": 4.89, "r²SCAN": 4.86, "PBEsol": 5.31, "LDA": 5.32}, "e33_C_per_m2": {"r²SCAN+rVV10": -1.78, "r²SCAN": -1.54, "PBEsol": -1.68, "LDA": -2.0}, "e31_C_per_m2": {"r²SCAN+rVV10": -1.39, "r²SCAN": -1.59, "PBEsol": -1.33, "LDA": -1.1}, "e32_C_per_m2": {"r²SCAN+rVV10": -1.87, "r²SCAN": -1.83, "PBEsol": -1.79, "LDA": -1.82}, "e15_C_per_m2": {"r²SCAN+rVV10": -0.2, "r²SCAN": -0.25, "PBEsol": -0.2, "LDA": -0.13}, "e24_C_per_m2": {"r²SCAN+rVV10": 0.62, "r²SCAN": 0.63, "PBEsol": 0.66, "LDA": 0.67}, "d33f_pm_per_V": {"r²SCAN+rVV10": -3.18, "r²SCAN": -3.47, "PBEsol": -3.17, "LDA": -2.89}, "C11_C22_C33_GPa": {"r²SCAN+rVV10": [398, 370, 365], "r²SCAN": [379, 372, 373], "PBEsol": [381, 357, 353], "LDA": [413, 371, 358]}, "C23_C13_C12_GPa": {"r²SCAN+rVV10": [121, 121, 153], "r²SCAN": [123, 114, 144], "PBEsol": [120, 120, 150], "LDA": [124, 134, 167]}, "C44_C55_C66_GPa": {"r²SCAN+rVV10": [92, 93, 125], "r²SCAN": [90, 87, 120], "PBEsol": [85, 86, 118], "LDA": [90, 95, 127]}, "gap_eV": {"r²SCAN+rVV10": 4.33, "r²SCAN": 4.34, "PBEsol": 3.79, "LDA": 3.79, "HSE06": 5.41}, "lattice_constants_A": {"r²SCAN+rVV10": [5.247, 5.025, 5.069], "r²SCAN": [5.262, 5.038, 5.086], "PBEsol": [5.238, 5.021, 5.063], "LDA": [5.194, 4.983, 5.018]}, "what_explains_them_in_r²SCAN+rVV10": {"angles_deg": [89.3, 89.4, 89.3], "volume_per_cation_site_A3": 33.4, "density_g_per_cm3": 8.205, "by_element": {"Ba": {"coordination": 7.0, "bond_A": 2.588, "bader_charge_e": 1.53, "mean_born_charge_e": 2.87, "shift_against_O_pm_per_MV_per_cm": 0.46, "shift_against_O_pm_per_percent_of_strain": -1.52}, "Hf": {"coordination": 6.7, "bond_A": 2.122, "bader_charge_e": 2.72, "mean_born_charge_e": 5.24, "shift_against_O_pm_per_MV_per_cm": 0.8, "shift_against_O_pm_per_percent_of_strain": -1.2}, "Zr": {"coordination": 6.6, "bond_A": 2.137, "bader_charge_e": 2.68, "mean_born_charge_e": 5.31, "shift_against_O_pm_per_MV_per_cm": 0.83, "shift_against_O_pm_per_percent_of_strain": -1.29}, "O": {"coordination": 3.3, "bond_A": 2.13, "bader_charge_e": -1.35, "mean_born_charge_e": -2.64}}, "mean_stress_in_the_plane_GPa": -4.1, "anions'_mean_polar_shift_A": 0.298, "vacancies'_and_guest_anions'_sites": [{"what": "anion vacancy", "bonded_sites": ["Ba", "Hf", "Zr"], "nearest_dopant_A": 2.0}], "effective_polar_frequency_per_cm": 310, "ions'_part_of_the_permittivity_33": {"linear": 19.6, "between fields of ±1 MV/cm": 19.6}, "with_the_ions_clamped": {"e33_C_per_m2": 0.6, "C33_GPa": 433}, "ions'_part_of_e33_C_per_m2": {"linear": -2.37, "between strains of ±0.5%": -2.38}}}, "tetragonal (P4₂/nmc)": {"orientation": "It has its fourfold axis at about 55° to the film's normal.", "mean_static_permittivity": {"r²SCAN+rVV10": 28.9, "r²SCAN": 30.4, "PBEsol": 30.7, "LDA": 28.9}, "static_permittivity_normal_to_the_film": {"r²SCAN+rVV10": 30.2, "r²SCAN": 30.8, "PBEsol": 31.6, "LDA": 30.6}, "static_permittivity's_principal_values": {"r²SCAN+rVV10": [26.0, 29.2, 31.6], "r²SCAN": [27.3, 30.9, 33.1], "PBEsol": [28.0, 31.3, 32.9], "LDA": [25.5, 29.3, 32.0]}, "mean_optical_permittivity": {"r²SCAN+rVV10": 4.9, "r²SCAN": 4.87, "PBEsol": 5.33, "LDA": 5.35}, "gap_eV": {"r²SCAN+rVV10": 4.38, "r²SCAN": 4.37, "PBEsol": 3.88, "LDA": 3.9, "HSE06": 5.54}, "lattice_constants_A": {"r²SCAN+rVV10": [5.15, 5.102, 5.121], "r²SCAN": [5.168, 5.115, 5.138], "PBEsol": [5.141, 5.096, 5.114], "LDA": [5.093, 5.052, 5.065]}, "share_of_Hf_and_Zr_with_eight_bonds_of_those_that_vacancies_allow": {"r²SCAN+rVV10": 0.44, "r²SCAN": 0.44, "PBEsol": 0.44, "LDA": 0.55}, "what_explains_them_in_r²SCAN+rVV10": {"angles_deg": [87.9, 89.9, 89.6], "volume_per_cation_site_A3": 33.62, "density_g_per_cm3": 8.153, "by_element": {"Ba": {"coordination": 8.4, "bond_A": 2.623, "bader_charge_e": 1.54, "mean_born_charge_e": 2.79, "shift_against_O_pm_per_MV_per_cm": 0.56}, "Hf": {"coordination": 6.6, "bond_A": 2.124, "bader_charge_e": 2.72, "mean_born_charge_e": 5.25, "shift_against_O_pm_per_MV_per_cm": 0.78}, "Zr": {"coordination": 6.9, "bond_A": 2.159, "bader_charge_e": 2.7, "mean_born_charge_e": 5.39, "shift_against_O_pm_per_MV_per_cm": 0.94}, "O": {"coordination": 3.4, "bond_A": 2.144, "bader_charge_e": -1.36, "mean_born_charge_e": -2.66}}, "mean_stress_in_the_plane_GPa": -1.4, "anions'_mean_tetragonal_shift_along_a_b_c_A": [0.16, 0.01, 0.16], "vacancies'_and_guest_anions'_sites": [{"what": "anion vacancy", "bonded_sites": ["Ba", "Hf", "Hf", "Hf"], "nearest_dopant_A": 2.0}], "effective_polar_frequency_per_cm": 266, "ions'_part_of_the_permittivity_33": {"linear": 22.2, "between fields of ±1 MV/cm": 22.3}}}, "monoclinic (P2₁/c)": {"orientation": "It has its long axis (when stress-free) at about 55° to the film's normal, its twofold axis at about 55° to the film's normal and the normal within its acute angle.", "mean_static_permittivity": {"r²SCAN+rVV10": 28.0, "r²SCAN": 24.8, "PBEsol": 26.7}, "static_permittivity_normal_to_the_film": {"r²SCAN+rVV10": 28.1, "r²SCAN": 22.8, "PBEsol": 27.2}, "static_permittivity's_principal_values": {"r²SCAN+rVV10": [18.7, 24.8, 40.6], "r²SCAN": [17.6, 23.8, 33.0], "PBEsol": [19.6, 26.5, 34.1]}, "mean_optical_permittivity": {"r²SCAN+rVV10": 4.71, "r²SCAN": 4.67, "PBEsol": 5.1}, "gap_eV": {"r²SCAN+rVV10": 4.51, "r²SCAN": 4.43, "PBEsol": 3.99, "HSE06": 5.62}, "lattice_constants_A": {"r²SCAN+rVV10": [5.083, 5.163, 5.379], "r²SCAN": [5.094, 5.182, 5.416], "PBEsol": [5.08, 5.161, 5.379]}, "no_value": {"LDA": "It relaxed to a structure nearer to the tetragonal phase. It ended 0.32 Å rms from the pure tetragonal phase, with 2 atoms over 0.7 Å from its sites, and 29% of the way to the monoclinic phase."}, "what_explains_them_in_r²SCAN+rVV10": {"angles_deg": [84.6, 87.8, 89.6], "volume_per_cation_site_A3": 35.11, "density_g_per_cm3": 7.808, "by_element": {"Ba": {"coordination": 6.3, "bond_A": 2.563, "bader_charge_e": 1.54, "mean_born_charge_e": 2.88, "shift_against_O_pm_per_MV_per_cm": 0.85}, "Hf": {"coordination": 6.2, "bond_A": 2.105, "bader_charge_e": 2.72, "mean_born_charge_e": 5.21, "shift_against_O_pm_per_MV_per_cm": 0.64}, "Zr": {"coordination": 6.3, "bond_A": 2.131, "bader_charge_e": 2.69, "mean_born_charge_e": 5.28, "shift_against_O_pm_per_MV_per_cm": 0.57}, "O": {"coordination": 3.1, "bond_A": 2.122, "bader_charge_e": -1.35, "mean_born_charge_e": -2.63}}, "mean_stress_in_the_plane_GPa": 0.0, "vacancies'_and_guest_anions'_sites": [{"what": "anion vacancy", "bonded_sites": ["Ba", "Hf", "Zr"], "nearest_dopant_A": 2.1}], "effective_polar_frequency_per_cm": 265, "ions'_part_of_the_permittivity_33": {"linear": 14.4, "between fields of ±1 MV/cm": 14.4}}}}, "r²SCAN+rVV10_structure_of_the_polar_phase": {"cell_A": [[10.494, 0.065, 0.057], [0.056, 10.05, 0.057], [0.056, 0.065, 10.137]], "fractional_positions": {"Ba": "0.0080 0.0351 0.0104", "Hf": "0.9802 0.9893 0.5016; 0.0140 0.7565 0.2508; 0.9816 0.4959 0.5015; 0.0153 0.2596 0.7384; 0.7325 0.7581 0.5008; 0.7275 0.2560 0.4976; 0.5178 0.7567 0.7512; 0.5154 0.7571 0.2505; 0.4884 0.4948 0.9980; 0.4829 0.4921 0.4974; 0.5174 0.2573 0.7470; 0.2641 0.9836 0.2538; 0.2343 0.7545 0.9992; 0.2294 0.7583 0.5014; 0.2536 0.2636 0.9870", "Zr": "0.0127 0.7597 0.7554; 0.9854 0.4823 0.9986; 0.0110 0.2642 0.2718; 0.7664 0.9877 0.7470; 0.7628 0.9857 0.2505; 0.7389 0.7607 0.0022; 0.7653 0.4879 0.7506; 0.7631 0.4908 0.2479; 0.7272 0.2560 0.9995; 0.4827 0.9879 0.9995; 0.4816 0.9876 0.5010; 0.5124 0.2564 0.2498; 0.2635 0.9841 0.7529; 0.2653 0.4929 0.7448; 0.2631 0.4919 0.2457; 0.2361 0.2559 0.4960", "O": "0.8651 0.8518 0.8715; 0.8795 0.8491 0.6228; 0.8688 0.8520 0.3791; 0.8739 0.8378 0.1331; 0.9342 0.5813 0.8184; 0.8147 0.5884 0.5686; 0.9323 0.5847 0.3189; 0.8146 0.5780 0.0634; 0.8712 0.3413 0.8741; 0.8802 0.3541 0.6218; 0.8631 0.3550 0.3788; 0.8871 0.3407 0.1260; 0.9328 0.0862 0.7705; 0.8067 0.0810 0.5482; 0.9372 0.0829 0.3038; 0.7888 0.0875 0.0724; 0.6153 0.8928 0.8762; 0.6300 0.8914 0.6250; 0.6147 0.8902 0.3756; 0.6281 0.8926 0.1268; 0.6833 0.6580 0.8170; 0.5643 0.6581 0.5677; 0.6830 0.6581 0.3200; 0.5668 0.6581 0.0714; 0.6165 0.3943 0.8722; 0.6311 0.3926 0.6233; 0.6139 0.3931 0.3740; 0.6315 0.3926 0.1243; 0.6802 0.1584 0.8156; 0.5610 0.1580 0.5683; 0.6796 0.1599 0.3179; 0.5480 0.1635 0.0634; 0.3709 0.8500 0.8769; 0.3797 0.8506 0.6270; 0.3663 0.8491 0.3770; 0.3844 0.8540 0.1259; 0.4338 0.5894 0.8179; 0.3161 0.5888 0.5660; 0.4314 0.5857 0.3142; 0.3166 0.5838 0.0653; 0.3744 0.3575 0.8675; 0.3841 0.3524 0.6196; 0.3643 0.3546 0.3694; 0.3845 0.3559 0.1187; 0.4253 0.0926 0.8209; 0.3112 0.0855 0.5690; 0.4298 0.0850 0.3173; 0.2901 0.0840 0.0675; 0.1276 0.8815 0.8715; 0.1276 0.8959 0.6246; 0.1151 0.8937 0.3777; 0.1442 0.8708 0.1372; 0.1811 0.6524 0.8226; 0.0657 0.6581 0.5724; 0.1827 0.6563 0.3263; 0.0711 0.6406 0.0788; 0.1230 0.3895 0.8735; 0.1330 0.3924 0.6220; 0.1165 0.3998 0.3751; 0.1307 0.3538 0.1205; 0.1739 0.1542 0.8270; 0.0600 0.1677 0.5491; 0.1812 0.1571 0.3133"}}, "notes_on_the_results": {"doubts": ["In every method the tetragonal cell has distorted with the cell's own period, and only 44 to 55% of the Hf and Zr that could have eight bonds keep them. That can halve its permittivity.", "In every method the monoclinic cell lies 28 to 43% of the way from the pure phase to the polar phase or the tetragonal phase, so its permittivity can be far from an undistorted one's."]}, "run_times": ["one phase's search with PET-MAD, and its r²SCAN+rVV10 relaxations in our DFT code, 3 runs (95 atoms): 437 to 1,236 s each on 4 vCPUs (AMD EPYC).", "one phase's search with PET-MAD, and its r²SCAN+rVV10 relaxations in our DFT code, 3 runs (95 atoms): 582 to 2,456 s each on 8 vCPUs (AMD EPYC).", "one phase's r²SCAN+rVV10 relaxations in our DFT code as a clamped film, with starts and steps from PET-MAD, 3 runs (95 atoms): 268 to 581 s each on 8 vCPUs (AMD EPYC, Intel Xeon).", "r²SCAN+rVV10 relaxations and responses to fields and strains, for 3 phases, in our DFT code (95 atoms): 3,197 s on 16 vCPUs (AMD EPYC).", "the phases relaxed again in r²SCAN, in our DFT code, with steps from PET-MAD (95 atoms): 142 s on 8 vCPUs (AMD EPYC).", "r²SCAN relaxations and responses to fields and strains, for 3 phases, in our DFT code (95 atoms): 1,668 s on 16 vCPUs (AMD EPYC).", "the phases relaxed again in PBEsol, in our DFT code, with steps from PET-MAD (95 atoms): 277 s on 8 vCPUs (Intel Xeon).", "PBEsol relaxations and responses to fields and strains, for 3 phases, in our DFT code (95 atoms): 3,452 s on 16 vCPUs (Intel Xeon).", "the phases relaxed again in LDA, in our DFT code, with steps from PET-MAD (95 atoms): 146 s on 8 vCPUs (AMD EPYC).", "LDA relaxations and responses to fields and strains, for 2 phases, in our DFT code (95 atoms): 1,222 s on 16 vCPUs (AMD EPYC).", "HSE06 single points in our DFT code, with a search for lower electronic states (95 atoms): 29 s on one H100."]}